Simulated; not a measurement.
{"formula": "ScFeIn5", "space_group": "P4/mmm", "property": "magnetic ground state among collinear orders", "method": {"name": "r²SCAN", "program": "dft", "known_error": "On metals of V to Ni other than oxides and halides in our tests, it told rightly whether a magnet has a net moment or is an antiferromagnet in 82 of 96, made strong magnets' net moments 14% too large on average, and gave moments to 13 of 22 that have no magnetic order. Its competing phases and elements may have used any of our builds. Put on one zero, their energies agreed within 0.13 meV per atom in nine of ten, but about one magnetic run in fifty ended in another state."}, "notes": ["The moments are spins alone, and a site's is that within a sphere whose radius is about 0.4 of its atom's shortest bond.", "r²SCAN puts the magnetic metals Cr, Fe and Co too low in energy beside many of their compounds, so one that has been made can seem unstable, most of all where that element is among its competing phases.", "Plain r²SCAN's moments in the antiferromagnetic metals that we tested were about right where the measured ones are large, but 1 to 2 μB too high where those are about 2 μB or less. Plain r²SCAN also gives moments, small or large, to many metals that have no magnetic order."], "caution": "Some of these results are doubtful; see the notes after them.", "values": {"magnetic_order": "antiferromagnetic", "kind_of_order_is_decided_in_this_method": true, "net_moment_μB_per_formula_unit": 0.0, "site_moments_μB": {"Fe": [2.54, -2.54]}, "list_of_orders": [{"order": "the ground state's order (spins opposed in all of the Fe–Fe pairs at 4.53 Å and all at 7.42 Å)", "energy_meV_per_magnetic_atom": -161}, {"order": "spins opposed in all of the Fe–Fe pairs at 4.53 Å and none at 7.42 Å", "energy_meV_per_magnetic_atom": -91}, {"order": "spins opposed in half of the Fe–Fe pairs at 4.53 Å and all at 7.42 Å", "energy_meV_per_magnetic_atom": -38}, {"order": "spins opposed in half of the Fe–Fe pairs at 4.53 Å and none at 7.42 Å", "energy_meV_per_magnetic_atom": -26}, {"order": "parallel spins", "energy_meV_per_magnetic_atom": 0}]}, "structure": {"cell": {"a": 4.543, "c": 7.379}, "sites": [["Sc", "1a", 0, 0, 0], ["Fe", "1b", 0, 0, 0.5], ["In", "1c", 0.5, 0.5, 0], ["In", "4i", 0, 0.5, 0.298]], "relaxed_in": "r²SCAN", "starting_structure": "a calculated one from the Alexandria database"}, "ground_state": {"method": "r²SCAN", "program": "dft", "energy_above_hull_meV_per_atom": 43}, "notes_on_the_results": {"notes": ["By their coarse meshes of k-points, the list's energies can be several meV off.", "Spins are opposed in all of the Fe–Fe pairs at 4.54 Å and in none at 6.42 Å. The spins form alternating (111) layers, 2.9 Å apart.", "This is the lowest state found from 11 collinear starts. The list's distances and energies, per Fe, are from rougher runs with fewer k-points, on the structure relaxed from parallel spins. With the two compared states relaxed and with the full k-points, this state lies 164 meV per Fe below parallel spins. The list leaves out further states, from −12.7 up."]}}